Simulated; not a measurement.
{"formula": "ScMgSn2", "space_group": "I4/mmm", "property": "orbital make-up of the electronic states", "method": {"name": "r²SCAN, with Löwdin's projections of the states", "program": "our DFT code", "known_error": "In our tests on 61 crystals, our DFT code and VASP agreed within 0.05 eV on a centre and 1 point on a share nine times in ten, but another choice of orbitals often changes a share by 10 to 60% of itself, and typically moves a centre by 0.1 eV, or by 0.3 for an early metal's d and 0.7 for a metal's p."}, "notes": ["Our DFT code projects the states on free atoms' orbitals, made orthogonal by Löwdin's method, and our own script averages over energy, so counts and shares are approximate.", "A shell's centre is the mean energy of the middle 80% of its filled states, over all its element's atoms, and its marks are the means around their 10% and 90% points. Its count includes its share of the bonds, so a formally empty shell has one too.", "Energies are from the Fermi level, and states are counted down to −17 eV. A shell may have gaps between its marks, so its centre is a mean and needn't be a level. Weight in a distant band can pull a mark far out, and the centre too.", "Densities of states are of both spins, and are converged to about 5%, except beside narrow peaks and in dips. Those at the Fermi level are averaged over about 0.1 eV, so beside a steep edge they take in its tail.", "The rest of the states lies in shells that aren't named, such as most elements' outer s, or in no orbital, as between the atoms. Most metals' empty p shells aren't projected on, so their neighbours' counts and shares take in part of that weight.", "The d shell of Sc is wide enough to take in part of the neighbours' states, so its weight in the filled states and at the Fermi level can be too high.", "These states are calculated without spin–orbit coupling, which would split Sn 5p."], "caution": "The crystal's structure or ground state is in some doubt; see the notes after the results.", "values": {"filled_shells": {"Sc 3d": {"electrons_per_atom": 2.1, "centre_eV": -1.65, "lower_mark_eV": -5.4, "upper_mark_eV": -0.2}, "Sn 5s": {"electrons_per_atom": 1.5, "centre_eV": -7.57, "lower_mark_eV": -10.0, "upper_mark_eV": -2.8}, "Sn 5p": {"electrons_per_atom": 3.1, "centre_eV": -3.21, "lower_mark_eV": -7.1, "upper_mark_eV": -1.0}}, "states_at_the_fermi_level_per_eV_per_atom": 0.57, "mean_states_per_eV_per_atom_in_ranges_from_the_fermi_level": {"−1.5 to 0 eV": 0.45, "−0.3 to 0 eV": 0.5, "0 to 0.3 eV": 0.59, "0 to 1.5 eV": 0.65}, "shares_at_the_fermi_level_percent": {"Sc 3d": 55, "Sn 5p": 27, "Sn 5s": 4, "the rest": 15}, "states_at_the_fermi_level_per_eV_per_atom_of_its_element": {"Sc 3d": 1.25, "Sn 5s": 0.041, "Sn 5p": 0.3}}, "structure": {"cell": {"a": 4.486, "c": 8.986}, "sites": [["Sc", "2a", 0, 0, 0], ["Mg", "2b", 0, 0, 0.5], ["Sn", "4d", 0, 0.5, 0.25]], "relaxed_in": "r²SCAN", "starting_structure": "a calculated one from the Alexandria database"}, "ground_state": {"method": "r²SCAN", "program": "our DFT code", "energy_above_hull_meV_per_atom": 104, "magnetic_order": "none"}, "notes_on_the_results": {"notes": ["Within 1.5 eV of the Fermi level the density of states, per eV and atom and averaged over about 0.1 eV, is highest (1.02) at the upper end of that range. Within 1.5 eV of the Fermi level it is lowest (0.36) at −1.20 eV.", "The remaining notes are on the crystal's structure and ground state.", "Another structure of this formula, one from Alexandria in space group P4/mmm, lies 41 meV per atom below the crystal."]}, "run_times": {"this_property": ["Our DFT code, r²SCAN single point with density of states (4 atoms, 9×9×9 k-mesh, 16×16×16 k-mesh for the density of states): 24 s on 4 vCPUs (Intel Xeon)."]}}